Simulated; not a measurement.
{"formula": "ZrC", "space_group": "Fm-3m", "property": "sound speeds, the Debye temperature, and rough estimates of the thermal conductivity", "method": {"name": "Christoffel's equation for sound, starting from the crystal as relaxed in r²SCAN+rVV10", "program": "dft", "run_in": "r²SCAN+rVV10", "by_quantity": ["Debye temperature, longitudinal speed of sound, transverse speed of sound: r²SCAN+rVV10, from the elastic constants"], "in_general": "The elastic constants, from strained cells in the ground state's own method, give the speeds and the Debye temperature. Cahill's model gives the conductivity of a glass, and Slack's formula a rough one for the crystal, with no scattering calculated and the anharmonicity guessed from Poisson's ratio. In our test on 51 measured crystals, with r²SCAN's elastic constants, Slack's was typically off by a factor of 2.6, either way. The ground state's own program gives the stresses. Our own scripts fit the elastic constants to them, and apply the published formulas."}, "values": {"longitudinal_sound_speed_of_a_polycrystal_in_km/s": 8.41, "shear_sound_speed_of_a_polycrystal_in_km/s": 5.14, "Debye_mean_of_the_sound_speeds_in_km/s": 5.67, "highest_sound_speed_in_any_direction_in_km/s": 8.57, "lowest_sound_speed_in_any_direction_in_km/s": 5.01, "acoustic_impedance_of_a_polycrystal_in_MRayl": 55.4, "Debye_temperature_from_the_elastic_constants_in_K": 718, "least_lattice_thermal_conductivity_at_300_K_by_Cahill's_model_in_W/(m_K)": 1.4, "lattice_thermal_conductivity_at_300_K_by_Slack's_formula_in_W/(m_K)": null}, "structure": {"cell": {"a": 4.703}, "sites": [["Zr", "4a", 0, 0, 0], ["C", "4b", 0.5, 0.5, 0.5]], "relaxed_in": "r²SCAN+rVV10", "starting_structure": "a measured one from the Crystallography Open Database"}, "notes_on_the_results": {"notes": ["Sound, from the elastic constants by the DFT code's r²SCAN+rVV10: in a polycrystal 8.41 km/s lengthwise and 5.14 in shear, from a bulk modulus of 234 GPa, a shear modulus of 174 GPa and a density of 6.59 g/cm³. Its acoustic impedance is 55.4 MRayl.", "The three waves' speeds in km/s are 8.57, 5.01 and 5.01 along a. Over all directions they range from 5.01 to 8.57.", "Debye temperature: 718 K, from a mean speed of 5.67 km/s, which is over the single crystal's directions and weights the slowest waves most.", "Cahill's model gives 1.40 W/(m K) at 300 K for the conductivity that its lattice would have as a glass, which is roughly the least that it could have.", "In r²SCAN+rVV10 it is a metal, whose electrons carry and scatter heat, so Slack's estimate is left out."]}, "run_times": {"this_calculation": ["r²SCAN+rVV10 relaxation in a fixed cell for the elastic constants, 2 runs (2 atoms, 25×25×25 k-mesh, 1 step): 8 to 12 s each on 16 vCPUs (Intel Xeon)."]}}